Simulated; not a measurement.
{"formula": "BeO", "space_group": "P6_3/m", "property": "effective masses", "method": {"name": "r²SCAN without spin–orbit coupling or phonons, as the bare bands' conductivity masses, averaged over each edge's carriers at 300 K", "program": "The DFT code and BoltzTraP2 26.3.1", "known_error": "We have no test on bands as narrow as its holes', whose masses depend strongly on the functional, and whose real carriers often hop as small polarons, while in our tests the electrons' masses of 12 semiconductors were 8% off HSE06's."}, "notes": ["A carrier's mass is the harmonic mean over directions.", "The distance to the next band is the least at one k-point, among the states within 0.1 eV of the edge.", "The remaining notes are on the crystal's structure and ground state.", "The gap in r²SCAN is typically 20 to 30% too narrow, by our tests."], "caution": "The crystal's structure or ground state is in some doubt; see the notes after the results.", "values": {"electron_mass_mₑ": 0.66, "electron_masses_by_direction_mₑ": {"in the ab plane": 0.67, "along c": 0.66}, "electron_density_of_states_mass_mₑ": 0.65, "effective_density_of_conduction_states_at_300_K_per_cm3": 1.3e+19, "conduction_bottom_at": "Γ", "distance_to_the_next_conduction_band_eV": 2.78, "hole_mass_mₑ": 4.4, "hole_masses_by_direction_mₑ": {"in the ab plane": 4.3, "along c": 4.5}, "hole_density_of_states_mass_mₑ": 14, "effective_density_of_valence_states_at_300_K_per_cm3": 1.3e+21, "valence_top_at": "M", "distance_to_the_next_valence_band_eV": 0.03}, "structure": {"cell": {"a": 6.389, "c": 2.746}, "sites": [["Be", "6h", 0.0667, 0.4051, 0.25], ["O", "6h", 0.0907, 0.6866, 0.25]], "relaxed_in": "r²SCAN", "starting_structure": "a calculated one from the Alexandria database"}, "ground_state": {"method": "r²SCAN", "program": "dft", "energy_above_hull_meV_per_atom": 72, "magnetic_order": "none"}, "notes_on_the_results": {"notes": ["The remaining notes are on the crystal's structure and ground state.", "The crystal lies 72 meV per atom above another structure of this formula, a measured one (COD 9008861) in space group P6_3mc."]}, "run_times": {"this_property": ["r²SCAN single point with band energies, 4 runs (12 atoms, 144 k-points): from 6 s (bands at 26 k-points) to 9 s (bands at 159 k-points) on 4 vCPUs (AMD EPYC), summing to 30 s.", "r²SCAN single point with band energies, 3 runs (12 atoms, 144 k-points): from 5 s (bands at 210 k-points) to 7 s (bands at 320 k-points) on 16 vCPUs (AMD EPYC), summing to 18 s.", "BoltzTraP2, band interpolation and Boltzmann transport (12 atoms, 5 bands, 427 irreducible k-points): 45 s on 4 vCPUs (AMD EPYC).", "Together these used 9.8 vCPU-minutes."]}}